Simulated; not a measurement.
{"material": "NbN on CdZnTe₂(001)", "family": "semiconductors under one contact", "design": {"semiconductor": "CdZnTe2", "face": "(001)", "contact": "NbN"}, "name": "NbN on CdZnTe₂(001)", "semiconductor": "CdZnTe2", "semiconductor_face": "(001)", "contact": "NbN", "contact_structure": "rock salt", "contact_space_group": "Fm-3m", "spin": "none, so any magnetic order is left out", "terminating_element": null, "segregated_element": null, "method": "Periodic cells of alternating semiconductor and contact, each with two interfaces and its own orientation of the contact, which takes the strain. The learned potential PET-MAD chose each cell's endings and arrangement. Our DFT code then relaxed all but the semiconductor's middle in r²SCAN (with that build's own PAW datasets, at 510 eV). That build's own runs of the bulk crystals set its energies and levels against tables of the crystals' lattices, energies of formation and HSE06 band edges. Those tables and the comparison with measurements were made beforehand, with older builds of our DFT code. A barrier joins r²SCAN's Fermi level to the bulk's HSE06 band edges through the electrostatic potential in that middle, with spin–orbit coupling in the valence edge. It and the interface energy are means of the cell's two interfaces. The interface energy is against the bulk semiconductor and a bulk supercell of the strained contact that is free to distort, at the chemical potentials given, which are in the middle of any range that is left free, and against the pure element for any added atoms. That supercell has the area in which the cell was searched, and is at least 8 Å thick. The interface energy with no reservoir has each cell at the potentials that favour it least, of those that the two crystals allow with the difference between the two mixed elements held as given. A relaxation has settled once its forces are under 0.12 eV/Å and the next step promises under 0.03 eV, or once they are under 0.35 eV/Å and two steps have gained under 0.03 eV.", "check_against_measurements": {"summary": "The calculated electron barriers were compared with 84 published values, for cleanly laid metals and a few silicides on 16 semiconductors, and their difference between two semiconductors under one contact was 0.42 eV off (root mean square), or 0.38 eV without two partly finished cases. Diamond, SiC, GaN and ZnO were then set aside, as their barriers had been 0.6 to 1.2 eV off in separate checks of changing the contact, and on the other eleven it was 0.30 eV off, against 0.58 eV for predicting none, with barriers that were 0.16 eV too low on average, and nearly 0.4 eV on ZnS, ZnTe and CdTe. The difference between two contacts on one III–V crystal was worse than predicting none, and so was that between two nitrides or other such compounds on Si or Ge. On Ge, counting a later comparison, six of the seven contacts that were calculated under 0.35 eV measure 0.49 to 0.60. The ordered alloys, InAs, GaSb, AlSb, AlP, BP, BAs, BeTe, CdSe, the polar faces of CdS, compound contacts on any of these but Si and Ge, hole barriers, interface energies and the effect of changing the face are unchecked.", "properties": {"electron barrier": {"bar": "missed, with an error in a change of 0.42 eV, against a bar of 0.40 and 1.50 for predicting no change, once two partly finished cases are counted", "least_change_taken_as_resolved": "0.45 eV"}}, "failed": {"a barrier's change between two contacts on one III–V crystal": "an error in a change of 0.22 eV, against a bar of 0.40 and 0.17 for predicting no change", "a barrier's change between two nitrides or other such compounds on Si or Ge": "an error in a change of 0.36 eV, against a bar of 0.40 and 0.26 for predicting no change"}}, "notes": ["with one cell, the barrier is that of the arrangement found, and another search could give a different one", "every interface is clean and at 0 K; the search lets the outer 3 to 4 Å of each crystal mix, which for a reactive metal can take up most or all of the contact, as that may be only 11 Å thick", "the search is short and can miss the lowest arrangement, and the barriers have no image lowering or band bending", "the k-mesh is shifted to leave out the zone's centre, so states at a band's very edge aren't sampled; a negative barrier means that the Fermi level lies in the band, and its size is rough", "VASP supplied the band edges' small steps from the k-mesh to the true extrema, and the spin–orbit shift", "the two mixed elements' chemical potentials differ as the energies of formation of CdTe and ZnTe do, or as nearly as the contact allows", "CdZnTe₂ is an ordered crystal, which stands for the alloy with equal parts", "a parent compound's calculated gap is 0.2 to 0.4 eV too narrow, so this crystal's is probably narrower than the real alloy's"], "caution": "Some of these results are doubtful; see the notes after them.", "electron_barrier_eV": 1.17, "hole_barrier_eV": 0.31, "hse06_band_gap_eV": 1.48, "interface_energy_J_per_m2": 0.99, "interface_energy_with_no_reservoir_J_per_m2": 1.21, "values_are": "means over the cells", "cells_without_a_result": 0, "barrier_standard_error_eV": 0.14, "barrier_standard_error_is": "from the 0.14 eV by which such a contact's cells usually scatter", "chemical_potentials_against_the_elements_eV": {"Cd": -0.56, "Zn": -0.56, "Te": -0.56, "Nb": -1.11, "N": -1.11}, "cells": [{"contact_face": "(100)", "contact_strains_percent": [1.3, 1.3], "area_angstrom2": 39.9, "formula": "Cd8N24Nb24Te18Zn8", "electron_barrier_eV": 1.17, "hole_barrier_eV": 0.31, "interface_energy_J_per_m2": 0.99, "k_mesh": [4, 4, 1], "largest_force_eV_per_angstrom": 0.111, "relaxation_settled": true, "thickest_mixed_layer_angstrom": 0.0, "contact_atoms": 48, "contact_atoms_over_3.6_angstrom_from_the_semiconductors": 41, "structure_from_the_learned_potential": {"lattice_angstrom": [[4.468, 4.468, 0.0], [-4.468, 4.468, 0.0], [-0.089, -2.252, 41.998]], "species": ["N", "N", "N", "N", "Nb", "Nb", "Nb", "Nb", "Nb", "Nb", "Nb", "Nb", "N", "N", "N", "N", "Te", "Te", "Cd", "Cd", "Te", "Te", "Zn", "Zn", "Te", "Te", "Cd", "Cd", "Te", "Te", "Zn", "Zn", "Te", "Te", "Cd", "Cd", "Te", "Te", "Zn", "Zn", "Te", "Te", "Cd", "Cd", "Te", "Te", "Zn", "Zn", "Te", "Te", "N", "N", "N", "N", "Nb", "Nb", "Nb", "Nb", "Nb", "Nb", "Nb", "Nb", "N", "N", "N", "N", "Nb", "Nb", "Nb", "Nb", "N", "N", "N", "N", "Nb", "Nb", "Nb", "Nb", "N", "N", "N", "N"], "cartesian_positions_angstrom": [[2.166, 4.649, -17.702], [-2.303, 4.647, -17.701], [0.04, 2.157, -17.719], [0.041, 6.626, -17.719], [-0.09, -0.08, -17.699], [-0.089, 4.391, -17.689], [-2.173, 2.424, -17.67], [2.291, 2.422, -17.662], [-0.064, 6.819, -15.662], [-0.042, 2.356, -15.661], [2.275, 4.448, -15.539], [-2.174, 4.448, -15.538], [0.006, 0.065, -15.542], [0.01, 4.539, -15.525], [-2.251, 2.266, -15.507], [2.213, 2.261, -15.493], [2.267, 4.476, -12.733], [-2.244, 4.473, -12.732], [2.229, 2.244, -11.048], [2.228, 6.711, -11.044], [-0.003, 2.232, -9.302], [-0.005, 6.698, -9.301], [0.001, -0.004, -7.845], [0.001, 4.464, -7.844], [2.234, 4.468, -6.376], [-2.234, 4.468, -6.376], [2.234, 2.234, -4.653], [2.234, 6.702, -4.653], [0.0, 6.702, -2.929], [0.0, 2.234, -2.929], [0.0, 0.0, -1.464], [0.0, 4.468, -1.464], [2.234, 4.468, -0.0], [-2.234, 4.468, -0.0], [2.234, 2.234, 1.724], [2.234, 6.702, 1.724], [0.0, 6.702, 3.447], [0.0, 2.234, 3.447], [0.0, 0.0, 4.912], [0.0, 4.468, 4.912], [2.234, 4.468, 6.376], [-2.234, 4.468, 6.376], [2.242, 2.234, 8.106], [2.242, 6.702, 8.106], [0.005, 2.228, 9.814], [0.005, 6.698, 9.814], [0.004, 4.46, 11.315], [0.004, 8.928, 11.316], [-2.23, 4.473, 12.75], [2.236, 4.473, 12.75], [4.42, 4.479, 15.527], [-0.047, 4.48, 15.527], [2.134, 6.726, 15.574], [2.134, 2.258, 15.575], [-2.234, 4.522, 15.579], [2.234, 4.524, 15.579], [-0.152, 6.695, 15.696], [-0.15, 2.227, 15.696], [4.258, 4.548, 17.693], [-0.21, 4.548, 17.693], [-2.171, 2.18, 17.734], [2.296, 2.179, 17.734], [0.057, 6.767, 17.753], [0.057, 2.299, 17.754], [-2.438, 4.433, 17.744], [2.03, 4.434, 17.744], [-0.197, 6.647, 19.934], [2.268, 4.586, 19.921], [-2.2, 4.586, 19.921], [-0.197, 2.179, 19.934], [2.041, 2.336, 19.952], [0.027, 4.432, 19.932], [4.495, 4.432, 19.932], [2.042, 6.804, 19.952], [-0.18, 4.615, 22.1], [2.25, 2.169, 22.119], [2.246, 6.635, 22.12], [4.283, 4.612, 22.1], [-2.404, 4.413, 22.097], [-0.002, 2.372, 22.089], [0.001, 6.843, 22.084], [2.06, 4.41, 22.093]]}, "structure_relaxed_in_r2scan": {"lattice_angstrom": [[4.468, 4.468, 0.0], [-4.468, 4.468, 0.0], [-0.026, -2.208, 42.001]], "species": ["N", "N", "N", "N", "Nb", "Nb", "Nb", "Nb", "Nb", "Nb", "Nb", "Nb", "N", "N", "N", "N", "Te", "Te", "Cd", "Cd", "Te", "Te", "Zn", "Zn", "Te", "Te", "Cd", "Cd", "Te", "Te", "Zn", "Zn", "Te", "Te", "Cd", "Cd", "Te", "Te", "Zn", "Zn", "Te", "Te", "Cd", "Cd", "Te", "Te", "Zn", "Zn", "Te", "Te", "N", "N", "N", "N", "Nb", "Nb", "Nb", "Nb", "Nb", "Nb", "Nb", "Nb", "N", "N", "N", "N", "Nb", "Nb", "Nb", "Nb", "N", "N", "N", "N", "Nb", "Nb", "Nb", "Nb", "N", "N", "N", "N"], "cartesian_positions_angstrom": [[2.139, 4.574, -17.642], [-2.329, 4.559, -17.708], [0.074, 2.135, -17.741], [0.073, 6.66, -17.697], [-0.133, -0.059, -17.857], [-0.1, 4.373, -17.608], [-2.121, 2.372, -17.698], [2.272, 2.328, -17.607], [-0.111, 6.741, -15.661], [-0.03, 2.429, -15.638], [2.204, 4.375, -15.483], [-2.164, 4.621, -15.499], [-0.045, -0.001, -15.679], [0.02, 4.588, -15.374], [-2.221, 2.306, -15.584], [2.17, 2.27, -15.317], [2.501, 4.484, -12.686], [-2.483, 4.458, -12.71], [2.228, 2.231, -11.046], [2.243, 6.713, -11.01], [0.01, 2.253, -9.29], [-0.005, 6.69, -9.303], [-0.0, -0.0, -7.845], [0.001, 4.475, -7.824], [2.234, 4.468, -6.376], [-2.234, 4.468, -6.376], [2.234, 2.234, -4.653], [2.234, 6.702, -4.653], [0.0, 6.702, -2.929], [0.0, 2.234, -2.929], [0.0, 0.0, -1.464], [0.0, 4.468, -1.464], [2.234, 4.468, 0.0], [-2.234, 4.468, 0.0], [2.234, 2.234, 1.724], [2.234, 6.702, 1.724], [0.0, 6.702, 3.447], [0.0, 2.234, 3.447], [0.0, 0.0, 4.912], [0.0, 4.468, 4.912], [2.234, 4.468, 6.376], [-2.234, 4.468, 6.376], [2.243, 2.234, 8.097], [2.242, 6.701, 8.103], [0.014, 2.237, 9.818], [0.006, 6.699, 9.821], [0.013, 4.469, 11.298], [0.011, 8.938, 11.291], [-2.223, 4.418, 12.715], [2.246, 4.484, 12.714], [4.443, 4.406, 15.313], [-0.066, 4.492, 15.636], [2.199, 6.686, 15.635], [2.187, 2.236, 15.562], [-2.444, 4.459, 15.495], [2.394, 4.572, 15.499], [-0.158, 6.62, 15.729], [0.042, 2.163, 15.7], [4.354, 4.614, 17.597], [-0.14, 4.589, 17.767], [-2.119, 2.156, 17.82], [2.319, 2.142, 17.781], [0.08, 6.829, 17.778], [0.07, 2.376, 17.79], [-2.341, 4.4, 17.669], [2.124, 4.421, 17.705], [-0.139, 6.633, 19.949], [2.304, 4.59, 19.942], [-2.174, 4.595, 19.875], [-0.101, 2.117, 20.028], [2.142, 2.344, 19.983], [0.054, 4.407, 19.95], [4.497, 4.392, 19.809], [2.147, 6.813, 19.968], [-0.143, 4.619, 22.076], [2.339, 2.192, 22.189], [2.344, 6.644, 22.088], [4.368, 4.669, 21.994], [-2.329, 4.462, 22.125], [0.061, 2.398, 22.191], [0.094, 6.851, 22.021], [2.141, 4.441, 22.113]]}}], "notes_on_the_results": {"notes": ["in cell 1 the two interfaces together are rich in the semiconductor's anions, as the search could choose among a face's endings and add atoms; a real contact with fewer to draw on could have another barrier", "at this strain the contact's ideal crystal is unstable, and distorts in the cell as it does in the bulk; the interface energy is rough, since a thin film needn't distort just as that bulk does, and each 0.03 eV an atom between them is worth about 0.3 J/m², or 29% of the interface energy", "the search could add or remove atoms at the chemical potentials given, as if from a reservoir, and the interface energy includes what that gained; had the two crystals been their only source, with pure elements left over or the alloy's proportions shifted, the same cells would give 1.21 J/m², or less if those elements reacted in turn", "along (001) this ordered alloy is a stack of pure planes, and the search tried only three of each face's four endings, so which parent compound's layer meets the contact, and a surplus of up to a plane, may come from that limit or from only a slight preference"]}, "run_times": ["structure search with the learned potential PET-MAD, 2 runs (82 to 175 atoms): 588 to 736 s each on 16 vCPUs (AMD EPYC, Intel Xeon).", "r²SCAN relaxation of a contact's cell in our DFT code, 2 runs (82 atoms): 77 to 332 s each on 16 vCPUs (Intel Xeon).", "r²SCAN single point of the bulk semiconductor in our DFT code (4 atoms): 15 s on 16 vCPUs (Intel Xeon).", "r²SCAN single points of the bulk references in our DFT code, 2 runs (1 to 4 atoms): 8 to 10 s each on 8 vCPUs (AMD EPYC, Intel Xeon).", "r²SCAN single points of the bulk references in our DFT code, 5 runs (2 to 3 atoms): 4 to 8 s each on 16 vCPUs (AMD EPYC, Intel Xeon).", "r²SCAN single point of a contact's cell in our DFT code (82 atoms): 76 s on 16 vCPUs (Intel Xeon).", "relaxation of the strained bulk contact with the learned potential PET-MAD (2 atoms): 14 s on 4 vCPUs (Intel Xeon).", "relaxations of a shaken bulk supercell with the learned potential PET-MAD (32 atoms): 50 s on 16 vCPUs (AMD EPYC).", "r²SCAN relaxation of a bulk supercell of the contact in our DFT code (32 atoms): 217 s on 16 vCPUs (Intel Xeon).", "r²SCAN single point of a bulk supercell of the contact in our DFT code, 2 runs (32 atoms): 10 to 69 s each on 16 vCPUs (AMD EPYC, Intel Xeon)."]}